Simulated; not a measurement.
{"formula": "LaVO3", "space_group": "P2_1/c", "property": "phonon spectrum", "method": {"name": "harmonic phonons by finite displacements in r²SCAN+U", "program": "The DFT code for the forces and phonopy 4.13 for the interpolation, with our own scripts for the force constants and sums", "known_error": "In our tests of r²SCAN on magnetic insulators, mostly with a U, the highest optical frequency at Γ, without any longitudinal shift, was typically 1% from the measured one and at worst 35% (17 crystals), and the entropy, which lacks the spins' part, up to 22% too low (4)."}, "notes": ["The force constants are from frozen waves at 8 distinct wavevectors, on a superlattice that is at least 11 Å across.", "The LO–TO splitting is from Born charges and ε∞ found by perturbation theory with PBEsol+U, on the crystal as relaxed in PBEsol+U, with a U of 2.4 eV on V, so the longitudinal modes and the highest frequency are less sure than the rest.", "The sums over the modes are given whether or not the crystal survives to each temperature, and leave out anharmonicity, thermal expansion and the spins' part.", "An instability between the calculated wavevectors could be missed, as could a weak one to a uniform strain.", "The Debye temperature is that of a Debye spectrum with the same mean frequency, and can lie far from the usual one, which rests on the sound waves.", "The dispersion's lines are in the reciprocal axes of the conventional cell, and run from Γ up to the wave that doubles the primitive cell. A point with * is interpolated, which is least sure for the lowest branches, and can make a real mode imaginary. At ζ = 0 the longitudinal modes have their shift for that direction.", "Wavevectors q are in the reciprocal axes of the conventional cell.", "The remaining notes are on the crystal's structure and ground state.", "In our tests on oxides, the gap in r²SCAN with a U missed measured ones by 0.5 eV on average, and was about as often too wide as too narrow.", "r²SCAN+U can choose the wrong magnetic order, or give one to a crystal that really has none.", "With a U, an order of the d orbitals can distort a crystal far more than it really does."], "caution": "Some of these results are doubtful; see the notes after them.", "structure": {"cell": {"a": 5.558, "b": 5.501, "c": 9.679, "beta": 124.84}, "sites": [["La", "4e", 0.2464, 0.0289, 0.7505], ["V", "2a", 0, 0, 0], ["V", "2d", 0.5, 0, 0.5], ["O", "4e", 0.1757, 0.2186, 0.4593], ["O", "4e", 0.2363, 0.7179, 0.4581], ["O", "4e", 0.3293, 0.0133, 0.2534]], "relaxed_in": "r²SCAN+U (U = 1 eV on V)", "starting_structure": "a measured one from the Crystallography Open Database"}, "values": {"has_imaginary_modes": false, "highest_frequency_cm-1": 678, "optical_frequencies_at_gamma_cm-1": [76, 84, 102, 118, 126, 127, 132, 133, 136, 153, 158, 161, 161, 170, 174, 179, 185, 234, 248, 251, 255, 256, 288, 298, 301, 309, 318, 322, 329, 334, 338, 352, 353, 359, 361, 362, 364, 379, 386, 400, 416, 420, 421, 466, 474, 478, 488, 506, 514, 521, 524, 527, 547, 559, 626, 661, 676], "frequencies_at_zone_boundary_cm-1": {"q = (0, 0, 1/2)": [61, 61, 69, 69, 111, 111, 114, 114, 124, 124, 128, 128, 148, 148, 171, 171, 175, 175, 187, 187, 236, 236, 267, 267, 285, 285, 302, 302, 309, 309, 316, 316, 334, 334, 346, 346, 352, 352, 369, 369, 391, 391, 416, 416, 459, 459, 473, 473, 481, 481, 492, 492, 525, 525, 552, 552, 645, 645, 671, 671], "q = (1/2, 0, 1/2)": [64, 64, 87, 87, 95, 95, 109, 109, 118, 118, 131, 131, 175, 175, 181, 181, 183, 183, 213, 213, 222, 222, 245, 245, 255, 255, 286, 286, 289, 289, 322, 322, 331, 331, 342, 342, 354, 354, 365, 365, 381, 381, 402, 402, 465, 465, 493, 493, 504, 504, 518, 518, 521, 521, 534, 534, 663, 663, 670, 670], "q = (1/2, 0, 0)": [66, 83, 88, 90, 94, 101, 103, 110, 113, 113, 125, 127, 163, 179, 181, 181, 191, 196, 206, 215, 217, 235, 241, 253, 269, 271, 281, 282, 285, 301, 310, 316, 319, 322, 335, 344, 355, 361, 362, 369, 378, 382, 384, 412, 453, 476, 486, 491, 496, 502, 510, 510, 531, 533, 537, 539, 667, 669, 670, 673], "q = (0, 1/2, 0)": [70, 70, 86, 86, 96, 96, 114, 114, 120, 120, 126, 126, 157, 157, 198, 198, 204, 204, 205, 205, 231, 231, 277, 277, 287, 287, 299, 299, 307, 307, 312, 312, 339, 339, 347, 347, 354, 354, 385, 385, 391, 391, 398, 398, 444, 444, 471, 471, 491, 491, 504, 504, 517, 517, 543, 543, 652, 652, 663, 663], "q = (1/2, 1/2, 1/2)": [74, 74, 76, 76, 98, 98, 106, 106, 120, 120, 138, 138, 181, 181, 182, 182, 194, 194, 241, 241, 254, 254, 262, 262, 273, 273, 277, 277, 288, 288, 318, 318, 333, 333, 348, 348, 353, 353, 363, 363, 415, 415, 418, 418, 468, 468, 495, 495, 511, 511, 517, 517, 525, 525, 541, 541, 632, 632, 657, 657], "q = (1/2, 1/2, 0)": [78, 78, 80, 80, 98, 98, 101, 101, 130, 130, 133, 133, 178, 178, 201, 201, 212, 212, 222, 222, 237, 237, 242, 242, 281, 281, 288, 288, 301, 301, 315, 315, 335, 335, 344, 344, 361, 361, 371, 371, 398, 398, 403, 403, 486, 486, 497, 497, 499, 499, 518, 518, 529, 529, 533, 533, 648, 648, 653, 653], "q = (0, 1/2, 1/2)": [86, 86, 89, 89, 89, 89, 103, 103, 116, 116, 125, 125, 172, 172, 195, 195, 196, 196, 209, 209, 260, 260, 262, 262, 285, 285, 289, 289, 314, 314, 324, 324, 332, 332, 347, 347, 350, 350, 375, 375, 393, 393, 395, 395, 447, 447, 470, 470, 486, 486, 493, 493, 530, 530, 543, 543, 662, 662, 662, 662]}, "dispersion_cm-1": {"(ζ, 0, 0)": {"ζ = 0": [0, 0, 0, 76, 84, 102, 118, 126, 127, 132, 133, 136, 153, 158, 161, 163, 174, 179, 185, 206, 234, 248, 251, 256, 256, 288, 298, 301, 314, 318, 322, 329, 334, 338, 353, 353, 359, 361, 362, 374, 383, 400, 417, 420, 421, 466, 468, 474, 478, 488, 506, 514, 523, 527, 538, 547, 626, 638, 661, 676], "ζ = 1/4*": [28, 55, 86, 87, 97, 98, 111, 117, 123, 130, 130, 133, 159, 165, 166, 169, 176, 192, 199, 211, 214, 233, 241, 249, 272, 275, 286, 291, 304, 317, 319, 327, 328, 335, 339, 346, 348, 363, 364, 368, 377, 395, 397, 412, 445, 472, 478, 486, 491, 495, 504, 511, 529, 529, 538, 540, 648, 651, 667, 678], "ζ = 1/2": [66, 83, 88, 90, 94, 101, 103, 110, 113, 113, 125, 127, 163, 179, 181, 181, 191, 196, 206, 215, 217, 235, 241, 253, 269, 271, 281, 282, 285, 301, 310, 316, 319, 322, 335, 344, 355, 361, 362, 369, 378, 382, 384, 412, 453, 476, 486, 491, 496, 502, 510, 510, 531, 533, 537, 539, 667, 669, 670, 673]}, "(0, ζ, 0)": {"ζ = 0": [0, 0, 0, 76, 84, 102, 118, 126, 129, 132, 133, 136, 153, 161, 161, 170, 174, 179, 185, 202, 234, 249, 251, 255, 257, 288, 298, 301, 309, 318, 322, 329, 334, 352, 353, 359, 360, 362, 364, 379, 386, 400, 402, 417, 420, 434, 466, 474, 478, 488, 507, 515, 521, 524, 547, 559, 626, 629, 661, 676], "ζ = 1/4*": [28, 52, 70, 87, 101, 108, 109, 114, 125, 128, 131, 132, 156, 169, 171, 173, 182, 182, 203, 219, 228, 228, 255, 271, 283, 288, 294, 300, 310, 316, 321, 323, 337, 342, 349, 354, 357, 363, 372, 378, 388, 396, 405, 413, 420, 445, 462, 479, 479, 491, 505, 514, 518, 522, 543, 552, 637, 638, 661, 676], "ζ = 1/2": [70, 70, 86, 86, 96, 96, 114, 114, 120, 120, 126, 126, 157, 157, 198, 198, 204, 204, 205, 205, 231, 231, 277, 277, 287, 287, 299, 299, 307, 307, 312, 312, 339, 339, 347, 347, 354, 354, 385, 385, 391, 391, 398, 398, 444, 444, 471, 471, 491, 491, 504, 504, 517, 517, 543, 543, 652, 652, 663, 663]}, "(0, 0, ζ)": {"ζ = 0": [0, 0, 0, 76, 84, 102, 118, 126, 127, 132, 133, 136, 153, 158, 161, 170, 174, 179, 182, 216, 234, 248, 251, 255, 256, 288, 298, 301, 310, 318, 322, 332, 334, 338, 353, 354, 360, 361, 362, 365, 385, 400, 417, 419, 421, 447, 466, 474, 478, 488, 506, 514, 523, 527, 547, 558, 626, 637, 661, 676], "ζ = 1/4*": [35, 37, 66, 74, 85, 101, 119, 124, 124, 128, 133, 134, 150, 161, 163, 166, 171, 179, 181, 213, 222, 248, 257, 266, 273, 281, 296, 303, 309, 311, 318, 333, 336, 341, 342, 345, 356, 360, 363, 375, 377, 401, 413, 420, 434, 458, 469, 476, 479, 481, 500, 505, 524, 526, 548, 556, 636, 641, 665, 675], "ζ = 1/2": [61, 61, 69, 69, 111, 111, 114, 114, 124, 124, 128, 128, 148, 148, 171, 171, 175, 175, 187, 187, 236, 236, 267, 267, 285, 285, 302, 302, 309, 309, 316, 316, 334, 334, 346, 346, 352, 352, 369, 369, 391, 391, 416, 416, 459, 459, 473, 473, 481, 481, 492, 492, 525, 525, 552, 552, 645, 645, 671, 671]}}, "density_of_states": {"bin_width_cm-1": 40, "percent_of_modes": [0, 3, 11, 6, 8, 7, 7, 8, 11, 8, 3, 4, 9, 6, 0, 0, 6]}, "mean_frequency_cm-1": 319, "mean_frequency_by_element_cm-1": {"La": 126, "V": 309, "O": 387}, "debye_temperature_of_the_mean_frequency_K": 612, "widest_gap_cm-1": 67, "branch_groups": [{"branches": 12, "range_cm-1": [0, 139], "kinetic_energy_percent": {"La": 83, "O": 11}}, {"branches": 44, "range_cm-1": [146, 559], "kinetic_energy_percent": {"O": 70, "V": 25}}, {"branches": 4, "range_cm-1": [626, 678], "kinetic_energy_percent": {"O": 94}}], "zero_point_energy_meV_per_atom": 59.3, "vibrational_free_energy_meV_per_atom": {"50 K": 59, "100 K": 57, "200 K": 48, "298 K": 30, "600 K": -63, "1000 K": -242}, "vibrational_entropy_J_per_K_mol_atoms": {"50 K": 1.4, "100 K": 5.3, "200 K": 13.8, "298 K": 21.1, "600 K": 36.5, "1000 K": 48.8}, "isochoric_heat_capacity_J_per_K_mol_atoms": {"50 K": 3.2, "100 K": 8.5, "200 K": 16.3, "298 K": 20.0, "600 K": 23.5, "1000 K": 24.4}, "isochoric_specific_heat_at_298_K_J_per_g_K": 0.421, "mean_on_site_force_constant_N_per_m": {"La": 168, "V": 323, "O": 163}, "rms_displacement_along_one_axis_at_298_K_Å": {"La": 0.075, "V": 0.06, "O": 0.086}, "rms_displacement_along_one_axis_at_0_K_Å": {"La": 0.034, "V": 0.036, "O": 0.058}, "rms_displacement_by_axis_at_298_K_Å": {"La": {"a": 0.072, "b": 0.079, "c": 0.071}, "V": {"a": 0.059, "b": 0.063, "c": 0.057}, "O": {"a": 0.083, "b": 0.088, "c": 0.083}}}, "measured": ["Measured on LaVO3 (Pnma): Debye temperature 235 K."], "ground_state": {"method": "r²SCAN+U", "program": "dft", "energy_above_hull_meV_per_atom": 0, "magnetic_order": "antiferromagnetic"}, "notes_on_the_results": {"notes": ["The optical frequencies at Γ are without the shift of the longitudinal modes, which takes none above the highest.", "The zone's boundary is listed only where a wave doubles the cell. The softest mode there has 77% of its kinetic energy on La and 14% on O, and moves the atoms mostly along b. La moves furthest.", "The forces are those of its calculated antiferromagnetic order at 0 K.", "Its d or f orbitals are ordered, and how its modes split depends on which of their states the search found.", "The remaining notes are on the crystal's structure and ground state.", "The crystal's structure is within 0.1 Å of space group Pnma.", "The crystal's relaxation began in space group Pnma with 20 atoms in the primitive cell, and didn't keep that symmetry.", "The lowest calculated mixture of competing phases rests on the fitted energy of V, with which that metal's compounds are usually off by 0.1 eV for each of its atoms, and seldom by over 0.3. Alloys and other metal-rich compounds of V are left out in r²SCAN+U, and one of them might lower the mixture."]}, "run_times": {"this_property": ["r²SCAN+U single point, 145 runs (spin-polarised): from 38 s (20 atoms, 128 k-points) to 4.5 min (40 atoms, 64 k-points) on 16 vCPUs, summing to 5.5 h.", "PBEsol+U single point, 4 runs (20 atoms, spin-polarised): from 12 s (24 k-points, light settings) to 25 s (36 k-points) on 4 vCPUs (AMD EPYC), summing to 74 s.", "PBEsol+U search for the lowest filling of the orbitals, 2 runs (20 atoms, 12 k-points, spin-polarised, light settings): 12 to 97 s each on 4 vCPUs (AMD EPYC).", "PBEsol+U relaxation, 2 runs (20 atoms, spin-polarised): 30 s (36 k-points, 10 steps) and 31 s (150 k-points, 2 steps) on 16 vCPUs (AMD EPYC).", "PBEsol+U single point with band energies, 3 runs (20 atoms, 150 k-points, spin-polarised): from 22 s (bands at 30 k-points) to 66 s (bands at 144 k-points) on 16 vCPUs, summing to 1.9 min.", "PBEsol+U DFPT permittivity and Born charges with their ground state (20 atoms, 96 k-points, 384-point k-mesh for the field's response in a reduced basis, spin-polarised): 6.8 min on 32 vCPUs (AMD EPYC).", "phonopy, phonon spectrum and thermal properties from given force constants (20 atoms): 7 s on 4 vCPUs (AMD EPYC).", "phonopy, phonon density of states from given force constants (20 atoms): 5 s on 4 vCPUs (Intel Xeon).", "phonopy, phonon dispersion from given force constants (20 atoms): 2 s on 4 vCPUs (Intel Xeon).", "Together these used 93 vCPU-hours."]}}